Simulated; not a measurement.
{"formula": "Ti2Ni9Rh", "space_group": "P4/mmm", "property": "plasma frequency and Fermi velocity", "method": {"name": "r²SCAN", "program": "The DFT code and BoltzTraP2 26.3.1", "known_error": "In our tests on 28 metals, its plasma frequencies missed the measured ones by 13% in the median and were mostly too high, most of all in the magnets Fe and FeSn, at 1.7 and 2.6 times the measured."}, "notes": ["BoltzTraP2 interpolated the bands from 3510 irreducible k-points. The sums over the Fermi surface are at 300 K, without spin–orbit coupling. The plasma frequency is Drude's, unscreened. All electrons are taken to have one mean free path λ, which isn't calculated. Correlations that make electrons heavier are left out.", "These are the figures of the magnetic order that is given, and can change much with that order.", "The remaining notes are on the crystal's structure and ground state.", "r²SCAN can give a metal moments that are too large, or that the real one lacks, and can choose the wrong order."], "caution": "The crystal's structure or ground state is in some doubt; see the notes after the results.", "structure": {"cell": {"a": 3.57, "c": 10.782}, "sites": [["Ti", "2g", 0, 0, 0.3332], ["Ni", "1c", 0.5, 0.5, 0], ["Ni", "2e", 0, 0.5, 0.5], ["Ni", "2h", 0.5, 0.5, 0.3351], ["Ni", "4i", 0, 0.5, 0.1685], ["Rh", "1a", 0, 0, 0]], "relaxed_in": "r²SCAN", "starting_structure": "a calculated one from the Alexandria database"}, "values": {"plasma_frequency_eV": 2.79, "rms_fermi_velocity_1e5_m_per_s": 2.17, "resistivity_times_mean_free_path_1e-16_ohm_m2": 18.2, "lowest_plasma_frequency_eV": 0.98, "highest_plasma_frequency_eV": 3.35, "resistivity_times_mean_free_path_along_best_axis_1e-16_ohm_m2": 12.9, "resistivity_times_mean_free_path_along_worst_axis_1e-16_ohm_m2": 97.6}, "ground_state": {"method": "r²SCAN", "program": "dft", "energy_above_hull_meV_per_atom": 85, "magnetic_order": "antiferromagnetic", "kind_of_order_is_decided_in_this_method": false}, "notes_on_the_results": {"notes": ["The plasma frequency is 3.35 eV in the ab plane and 0.98 along c, with a root mean square of 2.79. On their own k-mesh, these sums have 0.73 states per eV and atom at the Fermi level.", "The resistivity times λ is 12.9 × 10⁻¹⁶ Ω m² in the ab plane and 97.6 along c, with a harmonic mean of 18.2.", "The remaining notes are on the crystal's structure and ground state.", "The magnetic order is undecided, since the lowest states are too close to rank with confidence.", "The ground state leaves out spin–orbit coupling, which is strong on Rh, and can change or remove the moments, and with them the order and any gap."]}, "run_times": {"this_property": ["r²SCAN single point with band energies, 40 runs (24 atoms, 392 k-points, spin-polarised): from 72 s (bands at 181 k-points) to 3.9 min (bands at 182 k-points) on 16 vCPUs (Intel Xeon), summing to 96 min.", "BoltzTraP2, band interpolation and Boltzmann transport, 5 runs (24 atoms, 34 bands): from 6 s (45 irreducible k-points) to 17 s (1,273 irreducible k-points) on 4 vCPUs (AMD EPYC), summing to 47 s.", "BoltzTraP2, band interpolation and Boltzmann transport (24 atoms, 34 bands, 3,510 irreducible k-points): 84 s on 32 vCPUs (Intel Xeon).", "Together these used 26 vCPU-hours."]}}